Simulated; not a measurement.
{"series": "recombinative desorption, as the cover of the other sites changes (reaction: Cl* + H* → HCl(g); crystal: Si; face: (001)-2×1; at facing atoms of two dimer rows (Ge–Cl and Ge–H))", "what_changes": "the cover of the other sites", "about": "These values are gathered from the members' own records, and the series may have further members that aren't given here. A pair of members is compared in the methods that have both. The methods disagree on it if two put it in opposite orders, each by more than any stated margin, and it's otherwise too close to tell if one is within that margin. Signs are counted likewise. A percentage is null where the mean size is within the margin. Agreement between methods doesn't show that they're right.", "quantities": [{"quantity": "the reaction energy, in eV", "methods_and_checks": ["Plane-wave PAW DFT on slabs in the DFT code, with no zero-point terms. A learned potential proposed the structures, r²SCAN+rVV10 converged them, and any other method is a single point on those. This sort of step missed our check against measurements. Against 6 measured barriers to the desorption of H₂ from Si, Ge and diamond, and of HCl and HBr from Ge, with zero-point terms added and the lowest of our mechanisms for each, r²SCAN+rVV10 was off by 0.33 eV on average (15% of their mean size), and too high in 4. On the same structures the error was 0.34 eV (15%) in HSE06-D3(BJ), 0.43 eV (19%) in rev-vdW-DF2, 0.49 eV (21%) in RPBE. Of 8 differences over 0.3 eV between those cases, r²SCAN+rVV10 had the right sign in 8, and was off by 0.63 eV (39%) on average. Most of the references rest on desorption peaks with an assumed prefactor, and are uncertain by about 15%. The largest misses, on diamond, are each for one mechanism. RPBE has no dispersion term, so can put a state that dispersion binds, as it does a large adsorbed molecule, far too high. The methods' agreement is therefore also counted without it."], "members": [{"member": "H", "note": "Its own record lists a doubt.", "r²SCAN+rVV10": 2.44, "HSE06-D3(BJ)": 2.46, "rev-vdW-DF2": 2.34, "RPBE": 2.0}, {"member": "none", "note": "Its own record lists a doubt.", "r²SCAN+rVV10": 1.81, "HSE06-D3(BJ)": 1.7, "rev-vdW-DF2": 1.3, "RPBE": 0.96}], "agreement": {"margin": 0.03, "all methods but RPBE": {"on_each_member's_sign": {"agree": 2, "disagree": 0}, "on_each_pair's_order": {"agree": 1, "disagree": 0}}, "all methods": {"on_each_member's_sign": {"agree": 2, "disagree": 0}, "on_each_pair's_order": {"agree": 1, "disagree": 0}}, "HSE06-D3(BJ) against r²SCAN+rVV10": {"on_each_member's_sign": {"agree": 2, "disagree": 0}, "on_each_pair's_order": {"agree": 1, "disagree": 0}, "mean_difference": -0.045, "mean_absolute_difference_as_percent_of_the_mean_size": 3.1, "mean_absolute_difference_in_changes_between_members_as_percent_of_their_mean_size": 20.6}, "rev-vdW-DF2 against r²SCAN+rVV10": {"on_each_member's_sign": {"agree": 2, "disagree": 0}, "on_each_pair's_order": {"agree": 1, "disagree": 0}, "mean_difference": -0.305, "mean_absolute_difference_as_percent_of_the_mean_size": 14.4, "mean_absolute_difference_in_changes_between_members_as_percent_of_their_mean_size": 65.1}, "RPBE against r²SCAN+rVV10": {"on_each_member's_sign": {"agree": 2, "disagree": 0}, "on_each_pair's_order": {"agree": 1, "disagree": 0}, "mean_difference": -0.645, "mean_absolute_difference_as_percent_of_the_mean_size": 30.4, "mean_absolute_difference_in_changes_between_members_as_percent_of_their_mean_size": 65.1}}}]}